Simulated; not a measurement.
{"formula": "Y2Mn2O7", "space_group": "Fd-3m", "property": "barrier to an ion's migration", "of": {"ion": "Y", "charge": 3, "mechanism": "interstitial", "path": "the easiest"}, "method": {"name": "HSE06 in a supercell, on paths from nudged elastic bands in the learned potential PET-OMat", "program": "The DFT code, with UPET 0.3.1 and ASE 3.30 for the paths", "known_error": "In our tests on 21 barriers of charged defects in insulators, nearly all of them vacancies, HSE06 missed the measured one by 0.16 eV on average and was too low in 17, where r²SCAN missed by 0.13 eV; none of those had a charge of over 2, for which supercells err more; the highest of those barriers is about 2.7 eV; none of those tests was on a magnet."}, "notes": ["The barrier is the least energy, above the lowest form of one isolated interstitial, at which the hops that were found join into an endless path. The energy to make the interstitial, its binding to other defects, and zero-point motion are left out.", "The potential's own figures, the hops' lengths and the size corrections come from structures that the learned potential PET-OMat relaxed and DFT didn't. The potential was trained on PBE, and has no notion of charge.", "Each energy has its own size correction, for the strain between the defect and its periodic copies, which the potential finds in a cell of 176 atoms. By a sum over point charges, the charge's interaction with its copies makes the barrier too high by about 0.8 eV divided by the static permittivity, which wasn't calculated.", "HSE06 samples the supercell's whole zone with one special k-point.", "The search follows a limited number of forms and hops, and can miss a lower path.", "Fixed settings of the search for hops, unless a run says otherwise: BFGS relaxes the defect's forms to 0.015 eV/Å or for 150 steps, whichever comes first. Each hop is first relaxed halfway along, in up to 5 of the roomiest ways past the atoms in between. Only hops that may bear on a barrier, and a few more, get a band, by one of those ways. Another way gets one only if its middle lies below that band's top, so a lower way can be missed. A band starts with 5 to 9 images between its ends, and has springs of 1 eV/Å² and the improved tangent. FIRE moves it to 0.3 eV/Å or for 25 steps, and then, with its top image climbing and looser limits for the others, to 0.04 eV/Å or for 80 steps. A band that passes a resting place is split there. A top image that hasn't settled is then moved on its own, by BFGS. A hop is given up if its ends relax to other places, if over 0.12 eV/Å is left on its top image, or if an atom jumps over 2.2 Å between images. In a larger cell BFGS relaxes each form and saddle to 0.01 eV/Å or for 110 steps, with a saddle kept from moving along its unstable mode, or along its band if none is found. It counts as lost there if its fastest atom's distance to one of its 4 nearest neighbours changes by over 0.3 Å. Any band still running 120 minutes into the search is stopped, and so is any relaxation at 180 minutes.", "Fixed settings of the denser bands in PET-OMat: up to 12 hops that still have no saddle, and may decide the easiest path or the barrier that was asked for, get such bands from two starts, and keep the lower. Those have 7 to 35 images between their ends, whatever number the run has set, and springs of 5 eV/Å². FIRE moves them whole for up to 250 steps, and only then do their top images climb, by BFGS. They are given up 220 minutes into the search, and in this potential the search's other two limits on time are 180 minutes longer than usual.", "Fixed settings of DFT's correction of a hop: it takes up to 10 quasi-Newton steps, which start from the potential's force constants and move no atom over 0.2 Å. They end once the next is predicted to change the energy by under 0.02 eV, or 0.06 after the last that is allowed, and that change is added. A saddle whose first forces reach 0.15 eV/Å (rms) is also tested by a step off it, if any step is left. HSE06 takes its own such steps after the semilocal functional's, from that one's geometry and force constants wherever it has settled the cell.", "The remaining notes are on the crystal's structure and ground state.", "In our tests on oxides, the gap in r²SCAN with a U missed measured ones by 0.5 eV on average, and was about as often too wide as too narrow.", "r²SCAN+U can choose the wrong magnetic order, or give one to a crystal that really has none."], "caution": "Some of these results are doubtful; see the notes after them.", "structure": {"origin_choice": 2, "cell": {"a": 9.915}, "sites": [["Y", "16c", 0, 0, 0], ["Mn", "16d", 0.5, 0.5, 0.5], ["O", "8a", 0.125, 0.125, 0.125], ["O", "48f", 0.4218, 0.125, 0.125]], "relaxed_in": "r²SCAN+U (U = 1.7 eV on Mn)", "starting_structure": "a measured one from the Crystallography Open Database"}, "values": {"barrier_eV": 5.2, "path_crosses_the_crystal": "in all three directions", "hops_calculated_in_DFT": [{"between": "two like interstitial sites", "length_Å": 1.7, "direction": "along ⟨111⟩", "saddle_above_the_lowest_form_eV": 5.2}], "neighbours_of_the_moving_ion": {"at_the_limiting_saddle": "4 O at 2.01 to 2.27 Å, 2 more O at 2.54 Å and 1 Mn at 2.66 Å", "nearest_other_atom_there": "Y at 2.49 Å", "nearest_O_there_had_they_not_moved": "1.52 to 2.49 Å"}, "size_correction_in_the_barrier_eV": 0.01, "by_the_learned_potential_alone": {"barrier_eV": 4.04, "energies_along_the_limiting_hop_without_size_correction_eV": [0.0, 0.92, 2.92, 2.26, 1.37, 2.6, 4.03, 2.39, 1.37, 2.23, 2.91, 0.93, 0.01], "limiting_hop_bows_by_Å": 2.2}}, "ground_state": {"method": "r²SCAN+U", "program": "dft", "energy_above_hull_meV_per_atom": 0, "magnetic_order": "ferromagnetic"}, "notes_on_the_results": {"notes": ["The supercell has 88 atoms and repeats every 9.9 Å, with the crystal's lattice held. The interstitial is made by adding Y³⁺, against a uniform background charge, so no polaron goes with it. A real interstitial may take a lower charge than that. The lattice is r²SCAN+U's, and HSE06's own could give another barrier. The potential has no notion of charge, so its own energies may be those of another charge.", "As the potential relaxes it, without DFT, the interstitial is at (0.05, 0.05, 0.55), with 3 O at 2.10 Å, 6 more O at 2.47 to 2.72 Å and 4 Mn at 2.77 to 2.96 Å (1 atom of Mn has moved 1.9 Å).", "The path also needs 1 other kind of hop, with a lower saddle, which this calculation left to the potential. As the potential relaxes it, the path of the 5.20 eV hop bows 2.2 Å, so there may be other ways between its ends, which weren't followed.", "In the potential, and before any correction for the cell's size, the limiting hop has a resting place on the way, 2.66 eV below the saddle.", "For comparison, r²SCAN+U by the DFT code puts the limiting saddle 4.72 eV above the same form of the interstitial, with the same correction for the cell's size, where HSE06 has 5.20.", "The supercell's net moment is 48.0 μB with the interstitial at rest, and 48.0 at the saddle. Each was started from one pattern of spins, and other states of the spins or orbitals, which weren't searched, could shift the barrier.", "On the interstitial as r²SCAN+U had relaxed it, HSE06 found forces of 0.15 eV/Å (rms), and took 1 step, which moved atoms by up to 0.05 Å. On the saddle as r²SCAN+U had relaxed it, HSE06 found forces of 0.13 eV/Å (rms), and took 1 step, which moved atoms by up to 0.03 Å.", "Of 2 candidate hops, the potential has a finished band for each. With no correction for the cell's size, it has the limiting hop's top at 4.03 eV. The lowest hop that this calculation left to the potential is one of 2.11 Å along ⟨110⟩, with its top at 2.92 eV.", "The potential's own barrier is rough, as any over 3 eV is, since a potential learns few cells that are so squeezed. To the potential this lattice is squeezed, with a mean pressure of 6.1 GPa, which can shift its own values. PET-OMat learned the oxides and fluorides of Mn with a Hubbard U. PET-OMat takes no spins as input, and learned mostly from parallel ones.", "In the supercell the potential has 4.03 eV for the saddle that limits its own easiest path, and on the same structures, with no atom moved, a second potential, MACE-MPA-0, has 3.58 eV."]}, "run_times": {"this_property": ["PBEsol+U single point (22 atoms, 2×2×2 k-mesh, spin-polarised): 7 s on 4 vCPUs (AMD EPYC).", "HSE06 single point, 2 runs (22 atoms, 16 k-points, spin-polarised): 43 to 49 s each on 16 vCPUs.", "r²SCAN+U single point (22 atoms, 16 k-points, spin-polarised): 14 s on 4 vCPUs (AMD EPYC).", "The learned potential PET-OMat, relaxations and nudged elastic bands for an interstitial's hops, then single points of the smaller cell in MACE-MPA-0 (89 atoms, at least 2 paths, minima and saddles relaxed again with 177 atoms): 29 min on 16 vCPUs (AMD EPYC).", "The learned potential PET-OMat, finite-difference Hessian to precondition DFT's steps, 2 runs (89 atoms): 1.8 to 1.9 min each on 4 vCPUs (AMD EPYC).", "r²SCAN+U single point, 6 runs (89 atoms, 1 k-point, spin-polarised, charged cell): 36 to 89 s each on 4 vCPUs, summing to 7.0 min.", "HSE06 single point, 4 runs (89 atoms, 1 k-point, spin-polarised, charged cell): 70 s to 2.9 min each on 16 vCPUs, summing to 8.3 min.", "Together these used 11 vCPU-hours."]}}